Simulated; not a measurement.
{"material": "amorphous As₁₉Te₈₁", "family": "selector and phase-change alloys", "design": {"base": "Te", "second": "As", "second_percent": 19, "third": null, "third_percent": 0, "fourth": null, "fourth_percent": 0}, "nominal_atomic_percent": {"As": 19.0, "Te": 81.0}, "method": "One cell of this glass, which learned potentials quenched from the melt and DFT then relaxed. One cell's values scatter about the glass's. The melts were cooled under a load, which was chosen to bring six trial glasses near their measured densities. So fast a quench leaves more disorder than a real glass has, and the composition may really crystallise or unmix. VASP then calculated the cells in r²SCAN+rVV10 at one k-point, without spin. A cell counts as relaxed if no force is over 0.15 eV/Å. A learned potential proposes how the ions follow a strain or a field, and directions in which it slides are pinned. That can leave one cell's modulus a fifth too high. The moduli are Voigt's averages, an upper bound. Neighbours are counted within 0.4 Å of the sum of their covalent radii but not across four-membered rings, and their means are over the atoms. The mean bond length averages each kind of bond's median. The formation energy is from the elements' crystals and molecules, whose runs had their own cutoff and k-meshes, with no correction. The electrons' responses are plain r²SCAN's. The spectrum is of independent electrons on a finer mesh, with the empty bands raised by HSE06's shift. Tauc's line is fitted where α is 100,000 to 400,000 per cm. The index is at 1550 nm, from that spectrum alone. The index leaves out the defects' absorption, below the Tauc gap or under 0.25 eV in r²SCAN. A nearly gapless cell's index can be a fifth from the others'.", "check_against_measurements": {"summary": "Against measurements on chalcogenide films and glasses, this method's mean error, and its root-mean-square error in a change, were: density 3% low and 4% (32 cases, and 1 with no value); Young's modulus 14% low and 20% (32 cases); index 7% high and 11% (18 cases); dielectric constant κ 4% high and 24% (8 cases, and 2 with no value); Tauc gap 22% low and 29% (27 cases). Over amorphous materials of all sorts, they were 1% high and 2% for 50 bond lengths, and 1% high and 13% for 53 coordination numbers. Between like materials the Tauc gap did no better than predicting no change. There were too few cases to judge dielectric constant κ. No formation energy or thermal conductivity was compared.", "properties": {"density": {"bar": "met", "least_change_taken_as_resolved": "10%"}, "Young's modulus": {"bar": "missed, with an error in a change of 20%, against a bar of 13% and 44% for predicting no change", "least_change_taken_as_resolved": "22%"}, "refractive index": {"bar": "missed, with an error in a change of 11%, against a bar of 3.5% and 22% for predicting no change", "least_change_taken_as_resolved": "13%"}, "mean bond length": {"bar": "missed, with an error in a change of 2.7% among films, against a bar of 2% and 22% for predicting no change", "least_change_taken_as_resolved": "4%"}, "mean coordination number": {"bar": "missed, with an error in a change of 13% (15% among films), against a bar of 10% and 69% for predicting no change", "least_change_taken_as_resolved": "17%"}}, "failed": {"Tauc gap, between like materials": "an error in a change of 29%, against a bar of 9% and 24% for predicting no change"}}, "atoms_in_the_cell": {"As": 20, "Te": 83}, "density_g_per_cm3": 5.604, "youngs_modulus_gpa": 17.516, "mean_coordination": 2.408, "mean_bond_length_angstrom": 2.767, "formation_energy_ev_per_atom": 0.123, "bulk_modulus_gpa": 13.958, "shear_modulus_gpa": 6.784, "failures": [], "structure_from_the_learned_potential": {"cubic_cell_side_angstrom": 15.128, "positions_angstrom": {"As": [[12.78, 7.322, 3.887], [3.731, 6.715, 7.077], [7.526, 10.028, 14.597], [3.756, 9.652, 9.504], [1.986, 3.611, 5.236], [6.203, 9.855, 12.508], [10.712, 13.063, 6.137], [7.91, 0.575, 7.452], [3.269, 0.253, 3.086], [11.119, 14.709, 4.3], [5.432, 8.061, 5.846], [7.114, 7.723, 7.656], [6.199, 2.145, 4.548], [11.45, 13.358, 0.932], [7.554, 1.572, 13.244], [0.738, 1.219, 11.582], [14.016, 12.885, 9.629], [1.374, 13.929, 12.246], [12.875, 9.829, 4.099], [2.244, 8.536, 7.897]], "Te": [[14.959, 0.97, 7.773], [5.011, 12.911, 10.589], [12.646, 1.543, 1.532], [5.819, 4.973, 4.761], [7.795, 5.301, 6.679], [5.723, 10.964, 2.488], [6.803, 12.964, 8.22], [12.071, 8.558, 10.674], [0.218, 3.486, 3.289], [13.517, 1.226, 10.332], [4.234, 14.117, 6.832], [3.085, 5.502, 0.529], [10.496, 6.878, 5.204], [8.13, 12.549, 5.561], [1.921, 4.467, 9.093], [12.816, 14.352, 12.681], [5.373, 7.025, 9.517], [7.206, 12.82, 14.307], [1.894, 0.03, 5.439], [3.043, 11.988, 2.889], [6.669, 7.172, 0.298], [13.475, 4.666, 11.664], [5.73, 14.623, 3.521], [0.877, 14.147, 14.835], [5.935, 7.262, 12.658], [10.521, 4.75, 11.227], [13.653, 1.972, 14.15], [6.719, 0.749, 0.549], [13.892, 12.791, 6.988], [6.472, 4.123, 9.39], [3.862, 10.564, 13.473], [14.846, 6.783, 6.301], [8.695, 10.0, 2.617], [11.787, 12.372, 10.838], [2.218, 11.9, 9.199], [9.503, 3.742, 2.298], [15.122, 9.153, 2.866], [4.691, 10.521, 6.516], [1.258, 4.363, 12.237], [14.151, 5.882, 0.499], [2.32, 10.186, 4.89], [9.379, 13.506, 2.498], [2.23, 0.942, 9.461], [10.034, 4.541, 14.752], [3.633, 14.726, 0.224], [10.084, 1.817, 13.912], [1.25, 7.475, 15.111], [8.809, 1.985, 5.203], [13.183, 13.145, 3.527], [7.098, 4.123, 13.315], [1.322, 3.334, 14.84], [9.306, 7.797, 11.074], [12.925, 3.771, 4.719], [0.926, 7.048, 9.664], [14.908, 4.066, 7.128], [0.048, 10.707, 10.516], [2.553, 8.669, 11.767], [10.422, 10.379, 8.222], [8.434, 2.0, 9.586], [9.882, 9.379, 13.66], [0.477, 11.316, 0.971], [7.535, 13.533, 11.632], [3.501, 2.893, 2.851], [13.631, 9.981, 6.653], [4.802, 8.327, 1.974], [14.681, 0.391, 3.14], [12.116, 1.482, 6.406], [3.79, 14.982, 12.417], [8.835, 7.225, 2.683], [9.28, 9.847, 5.636], [6.758, 3.261, 1.916], [10.822, 4.407, 8.522], [13.212, 7.213, 12.852], [4.898, 3.557, 11.652], [11.473, 10.666, 0.845], [10.179, 13.753, 13.71], [10.538, 14.744, 8.139], [5.176, 1.593, 7.205], [12.076, 6.844, 7.731], [13.638, 10.628, 14.184], [11.742, 7.156, 1.461], [8.291, 10.287, 9.954], [2.223, 6.274, 4.77]]}}, "structure_relaxed_by_dft": {"cubic_cell_side_angstrom": 15.3, "positions_angstrom": {"As": [[12.785, 7.443, 4.258], [4.016, 6.737, 7.379], [7.798, 10.165, 14.6], [3.903, 9.672, 9.827], [1.959, 2.87, 5.342], [6.365, 10.121, 12.532], [10.83, 13.395, 6.052], [7.96, 0.802, 7.676], [3.333, 0.153, 2.662], [11.293, 14.945, 4.114], [5.839, 8.07, 6.321], [7.443, 7.478, 8.155], [6.057, 2.419, 4.661], [11.679, 13.309, 0.854], [7.737, 1.81, 13.32], [0.365, 1.405, 11.49], [14.341, 13.196, 9.652], [1.455, 14.323, 12.301], [13.149, 9.977, 4.286], [2.429, 8.534, 8.11]], "Te": [[14.526, 1.138, 7.837], [5.085, 13.231, 10.88], [12.793, 1.458, 1.353], [6.044, 5.149, 4.846], [7.893, 5.057, 7.054], [5.585, 11.123, 2.744], [6.897, 13.574, 7.615], [12.495, 8.757, 10.521], [0.362, 3.507, 3.326], [13.199, 1.595, 10.342], [4.197, 14.603, 6.382], [2.946, 5.335, 0.339], [10.303, 7.118, 5.163], [8.297, 12.813, 5.264], [1.729, 4.552, 9.076], [13.24, 13.989, 12.982], [5.518, 6.946, 9.97], [7.619, 12.847, 14.599], [1.43, 0.229, 5.641], [3.107, 12.219, 3.496], [5.85, 7.479, 0.695], [13.24, 4.74, 11.637], [5.857, 14.942, 3.254], [1.195, 14.234, 14.872], [6.795, 7.521, 12.422], [10.489, 4.653, 11.083], [13.801, 1.562, 14.073], [6.805, 0.741, 0.794], [14.033, 13.1, 7.011], [6.294, 3.897, 10.065], [4.084, 10.325, 13.8], [0.34, 6.827, 5.869], [8.734, 9.835, 2.508], [12.064, 12.591, 10.75], [2.521, 11.963, 9.371], [9.753, 3.453, 2.44], [0.226, 9.29, 3.273], [5.026, 10.561, 6.934], [1.187, 3.974, 12.191], [14.162, 5.588, 0.569], [2.54, 10.276, 5.453], [9.537, 13.503, 2.37], [1.712, 0.971, 9.244], [10.503, 4.314, 15.088], [3.785, 0.116, 0.034], [10.314, 1.775, 13.949], [1.022, 7.267, 15.192], [8.655, 1.967, 5.297], [13.39, 13.362, 3.523], [7.382, 4.296, 13.936], [1.032, 3.222, 14.902], [9.645, 8.343, 11.127], [13.028, 3.903, 4.571], [0.904, 7.126, 9.778], [14.91, 4.374, 7.075], [0.183, 10.982, 10.479], [2.646, 8.62, 12.0], [10.8, 10.572, 8.096], [7.862, 1.519, 10.498], [10.226, 9.516, 13.741], [0.737, 11.314, 1.37], [7.548, 13.997, 11.953], [3.418, 2.797, 3.004], [13.767, 10.255, 6.851], [4.439, 8.548, 2.814], [14.863, 0.445, 2.912], [11.968, 1.741, 6.081], [3.778, 0.179, 11.952], [8.288, 7.153, 1.979], [9.394, 9.918, 5.422], [7.025, 3.325, 2.037], [10.908, 4.483, 8.355], [13.261, 7.32, 12.782], [4.94, 3.95, 12.508], [11.819, 10.632, 0.987], [10.462, 13.602, 13.765], [10.425, 15.008, 8.107], [4.975, 1.842, 7.191], [11.358, 7.27, 7.871], [14.128, 10.497, 14.732], [12.168, 7.263, 1.692], [8.547, 10.613, 9.881], [2.897, 6.014, 5.078]]}}, "run_times": ["melt and quench on a learned NEP in LAMMPS, and an anneal on PET-MAD-S 1.6, 6 runs (97 to 104 atoms): 726 to 1,762 s each on 4 vCPUs (AMD EPYC, Intel Xeon).", "r²SCAN+rVV10 relaxation in VASP, 6 runs (97 to 104 atoms): 1,094 to 2,967 s each on 16 vCPUs (AMD EPYC, Intel Xeon).", "a step, with no result, 4 runs: 108 to 155 s each on 16 vCPUs (AMD EPYC, Intel Xeon).", "r²SCAN+rVV10 elastic constants in VASP, 6 runs (97 to 104 atoms): 1,020 to 1,921 s each on 16 vCPUs (AMD EPYC, Intel Xeon).", "HSE06 levels in VASP, 4 runs (97 to 104 atoms): 203 to 314 s each on 16 vCPUs (AMD EPYC, Intel Xeon).", "r²SCAN optical spectrum in VASP, 4 runs (97 to 104 atoms): 516 to 975 s each on 16 vCPUs (AMD EPYC, Intel Xeon)."]}